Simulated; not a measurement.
{"molecule": "SbS2", "what": "The cross section and rate for the ionisation of antimony disulfide by electrons, with its polarisability, in the gas", "formula": "S2Sb", "about": "Each species is calculated as one molecule in vacuum, in its lowest form found. Molecules are chosen to fill series, and some have never been made.", "series": ["The ions of MS2, in the gas"], "method": {"structure": "The lowest form found of the neutral, a doublet, from starts that the learned potential OrbMol-v2 proposed. It was relaxed in ωB97X-D3(BJ), in PySCF.", "cross_section": "The binary-encounter-Bethe (BEB) model of Kim and Rudd (Phys. Rev. A 50, 3954), a formula with no fitted constant, on the binding and kinetic energies of Hartree–Fock orbitals from PySCF 2.15.1. Those are in def2-TZVP. The level with the largest share (36%) of the orbital that ωB97X-D3(BJ)'s ion lacks is moved to ωB97M-V's vertical ionisation energy, as is any that lies above that, and the others keep Hartree–Fock's energies, which are often too deep. The rates depend strongly on those levels, so they're rougher than the peak. It's the total over all the ions that a collision gives, but leaves out excitation followed by autoionisation. Orbitals of like energies are listed together. Atoms beyond Ne have that basis uncontracted, and SBKJC core potentials, after Huo and Kim (Chem. Phys. Lett. 319, 576). Ionisation from those cores is left out.", "on_G₀W₀'s_levels": "The same sum, on ωB97X-D3(BJ)'s orbitals in that basis, with their binding energies from PySCF's G₀W₀ (density-fitted, by analytic continuation), and with no level moved. Each estimates a band of the photoelectron spectrum, without spin–orbit coupling, though beyond about 20 eV a real band often breaks up into satellites. Levels that DFT puts deeper than 40 eV only keep DFT's energies, and are marked so. A level's make-up is Löwdin's, in the free atoms' orbitals. Each spin has levels of its own, which only roughly stand for the ion's multiplets.", "dipole_and_polarisability": "ωB97M-V without its VV10 term, in PySCF, with all electrons in x2c-TZVPPall and diffuse functions. The polarisability is the electronic part alone, from the dipole in small static fields."}, "checks_against_measurements": ["On 13 measured peak cross sections of main-group molecules (etchants, CO2 and halides of Si, Ga, Ge and Sn), BEB on Hartree–Fock's levels is off by a mean of 1.54 Å² (20.6%), and it misses the limits that were set beforehand (20% in values, 50% in their differences, and 85% of those with the right sign). Its mean signed error is -9.8%, and its largest is 3.71 Å². Its differences between related molecules are 38% off, and 10 of the 11 that are clearly not zero have the right sign. On those 13, BEB on G₀W₀'s levels is off by 22.7%, and misses the limits too. On 7 more (alcohols, oxides of nitrogen and C2H2), which are too few to judge, the two are off by 12.5% and 20.6%, or 16.1% and 19.5% with a rough value for SiMe4.", "The rates, and the cross sections away from the peak, aren't checked.", "On 240 measured photoelectron bands up to 20 eV, of 50 small closed-shell molecules with no metal (matched in order), G₀W₀ is off by a mean of 0.24 eV (1.6%) and at most 1.0 eV, which passes the limit of 3% that was set beforehand. On 58 measured first bands of closed shells, many with heavy atoms, G₀W₀ is off by a mean of 0.15 eV (1.3%) and at most 0.5 eV, which passes the limit of 3% that was set beforehand. Radicals' aren't checked.", "On 16 measured polarisabilities (of hydrides, halides, three metallocenes and OsO4), ωB97M-V is off by a mean of 0.31 Å³ (3.6%), which passes the limit of 6% that was set beforehand, as do its trends. It had no case like this one, so this counts as unchecked."], "doubts": ["Some of these results are doubtful; see the notes after them."], "vertical_ionisation_energy_eV": {"ωB97M-V": 9.1, "PBE0-D3(BJ)": 9.09, "r²SCAN-D4": 9.11, "B2GP-PLYP-D3(BJ)": 9.23, "CCSD(T)": 9.17}, "Hartree–Fock_orbitals_[binding_eV,kinetic_eV,electrons]": [[9.3, 17.0, 1], [9.5, 18.1, 1], [9.7, 15.7, 1], [10.2, 17.5, 1], [10.8, 17.0, 1, "moved to the ionisation energy"], [11.2, 14.2, 1], [11.8, 14.6, 1], [12.2, 15.6, 1], [12.5, 17.3, 1], [12.9, 16.3, 1], [13.9, 18.0, 1], [17.3, 13.0, 1], [18.2, 12.8, 1], [24.6, 11.7, 1], [25.3, 11.1, 1], [26.1, 9.5, 1], [27.6, 10.6, 1]], "BEB_cross_section_Å²": {"10 eV": 0.265, "12 eV": 1.37, "15 eV": 3.57, "20 eV": 6.58, "30 eV": 9.96, "50 eV": 11.9, "70 eV": 11.7, "100 eV": 10.8, "200 eV": 7.82, "500 eV": 4.28, "1000 eV": 2.52}, "its_peak": {"eV": 56, "Å²": 12.0}, "BEB_rate_coefficient_for_Maxwellian_electrons_m³_per_s": {"kT = 2 eV": {"value": 6.6e-16, "with_the_methods'_highest_and_lowest_ionisation_energies": [6.5e-16, 6.6e-16]}, "kT = 3 eV": {"value": 4.6e-15, "with_the_methods'_highest_and_lowest_ionisation_energies": [4.5e-15, 4.6e-15]}, "kT = 5 eV": {"value": 2.5e-14, "with_the_methods'_highest_and_lowest_ionisation_energies": [2.5e-14, 2.5e-14]}, "kT = 10 eV": {"value": 1.1e-13, "with_the_methods'_highest_and_lowest_ionisation_energies": [1.1e-13, 1.1e-13]}}, "on_G₀W₀'s_levels": {"G₀W₀_levels_[binding_eV,kinetic_eV,electrons,make-up]": [[9.3, 18.4, 2, "84% S 3p"], [9.7, 17.9, 2, "98% S 3p"], [9.9, 19.2, 1, "99% S 3p"], [11.1, 13.9, 3, "62% S 3p, 35% Sb 5p"], [11.5, 14.2, 1, "58% S 3p, 36% Sb 5p"], [11.9, 17.5, 1, "70% S 3p"], [12.6, 17.7, 1, "74% S 3p"], [16.0, 13.1, 1, "37% Sb 5s, 34% S 3s"], [16.5, 12.8, 1, "40% Sb 5s, 31% S 3s"], [20.9, 11.8, 1, "79% S 3s, 20% Sb 5p"], [21.5, 11.9, 1, "79% S 3s"], [22.5, 9.4, 2, "60% S 3s, 31% Sb 5s"]], "BEB_cross_section_Å²": {"10 eV": 0.214, "12 eV": 1.46, "15 eV": 3.95, "20 eV": 7.21, "30 eV": 11.0, "50 eV": 13.0, "70 eV": 12.7, "100 eV": 11.6, "200 eV": 8.38, "500 eV": 4.57, "1000 eV": 2.68}, "its_peak": {"eV": 54, "Å²": 13.0}, "BEB_rate_coefficient_for_Maxwellian_electrons_m³_per_s": {"kT = 2 eV": 7e-16, "kT = 3 eV": 4.9e-15, "kT = 5 eV": 2.7e-14, "kT = 10 eV": 1.2e-13}, "agreement": "Its first level, at 9.23 eV, is 1% above ωB97M-V's vertical ionisation energy without its spin–orbit shift. Its peak is 9% above that on Hartree–Fock's levels, and its rate at kT = 3 eV is 8% above theirs."}, "in_ωB97M-V": {"dipole_moment_D": 1.76, "mean_polarisability_Å³": 14.4}, "atoms_in_ωB97X-D3(BJ)_Å": "Sb 0.000 0.000 0.000; S 0.956 0.546 -1.911; S 0.869 -1.355 1.507", "notes_on_the_results": {"doubts": ["In ωB97M-V, SbS2⁺ at the neutral's structure is a mixture of spins (⟨S²⟩ is 0.84, against 0.00 for a pure singlet), and no energy is corrected for that."]}, "run_times": ["ωB97X-D3(BJ) relaxations of a neutral species, with its vibrations, and its single points in four functionals and with spin–orbit coupling, and its ions at that structure, its Hartree–Fock orbitals and its dipole in small fields, in PySCF (3 atoms): 479 s on 4 vCPUs (AMD EPYC).", "ωB97X-D3(BJ) single points of a neutral and its cation, with the neutral's Hartree–Fock orbitals and G0W0 levels, in PySCF (3 atoms): 71 s on 4 vCPUs (Intel Xeon)."]}